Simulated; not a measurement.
{"formula": "RbBiGeS4", "space_group": "P2_1/c", "property": "refractive index and optical absorption", "method": {"name": "r²SCAN with spin–orbit coupling, by independent particles, with the shift that would give HSE06's gap without the coupling, and without excitons, local fields or phonons", "program": "dft", "known_error": "In our tests it missed 15 measured gaps of compounds of Tl, Pb or Bi by 0.4 eV on average, mostly too low, and eight refractive indices were 4% too high."}, "notes": ["Each transition is smeared by 0.1 eV, which limits how well an onset is placed.", "The remaining notes are on the crystal's structure and ground state.", "Without spin–orbit coupling, the gap in r²SCAN+rVV10 of a compound of Pb, Bi or Po can be far wider than the real one, as it is in PbTe and Bi₂Te₃.", "With spin–orbit coupling a gap in r²SCAN+rVV10 is usually too narrow, so it needn't be nearer the real one than the gap without."], "values": {"refractive_index_at_long_wavelengths": 2.55, "electronic_permittivity": 6.52, "refractive_index_at_589_nm": 2.88, "refractive_index_at_589_nm_by_polarisation": {"nearly perpendicular to the ab plane": 2.71, "along b": 2.95, "at 9° from a": 2.98}, "birefringence_at_long_wavelengths": 0.166, "birefringence_at_589_nm": 0.272, "abbe_number": null, "onset_of_direct_absorption_at_1_per_μm_eV": 2.35, "onset_above_band_gap_eV": 0.14, "onset_of_direct_absorption_at_10_per_μm_eV": 2.6, "direct_absorption_at_589_nm_per_μm": 0, "efficiency_of_an_ideal_solar_cell_0.5_μm_thick_by_direct_absorption_percent": 14.1}, "structure": {"cell": {"a": 6.57, "b": 6.784, "c": 17.804, "beta": 108.32}, "sites": [["Rb", "4e", 0.225, 0.2505, 0.466], ["Bi", "4e", 0.2626, 0.2052, 0.2205], ["Ge", "4e", 0.2936, 0.7306, 0.8413], ["S", "4e", 0.0859, 0.7527, 0.4167], ["S", "4e", 0.0858, 0.6734, 0.7174], ["S", "4e", 0.4735, 0.5124, 0.1355], ["S", "4e", 0.5025, 0.0037, 0.1445]], "relaxed_in": "r²SCAN+rVV10", "starting_structure": "a measured one from the Crystallography Open Database"}, "ground_state": {"method": "r²SCAN+rVV10", "program": "dft", "energy_above_hull_meV_per_atom": 0, "magnetic_order": "none"}, "notes_on_the_results": {"notes": ["Every transition is moved up by 0.49 eV, which without the coupling would make the least direct gap 2.71 eV, as in HSE06. The coupling narrows r²SCAN's least direct gap by 0.37 eV, to 1.86 eV, which the shift makes 2.35 eV. It narrows r²SCAN's band gap by 0.38 eV, and the same change turns the 2.58 eV in HSE06 into 2.20 eV.", "The polarisations' onsets lie close together: their spread, from where one reaches 1 per μm to where all do, is 0.06 eV.", "Up to 9 eV, the mean ε₂, smoothed, has peaks of 6.3 at 3.4 eV and 7.7 at 5.1 eV.", "The mean index rises by 0.4472 from 656 to 486 nm, for an Abbe number of 4.2, which doesn't count, since the crystal absorbs at or near those wavelengths.", "Sunlight (AM1.5G) offers 10.5 mA/cm² above the band gap of 2.20 eV, of which a film 500 nm thick on a mirror, with no reflection at its front, absorbs 8.0 by direct transitions. With only the radiative loss of a perfect absorber with that gap, a film's efficiency would be 14.1%.", "Without the coupling, by the same functional and shift, absorption would reach 1 per μm at 2.89 eV, which is 0.31 eV above its band gap of 2.58 eV; the spread between polarisations would be 0.53 eV; the index at 589 nm would be 2.68; a film's efficiency would be 5.9%."]}, "run_times": {"this_property": ["r²SCAN single point (28 atoms, 12 k-points): 12 s on 4 vCPUs (AMD EPYC).", "r²SCAN single point (28 atoms, 60 k-points): 11 s on 16 vCPUs (AMD EPYC).", "r²SCAN single point with band energies, 3 runs (28 atoms, 12 k-points): from 12 s (bands at 15 k-points) to 27 s (bands at 58 k-points) on 16 vCPUs (Intel Xeon), summing to 54 s.", "HSE06 single point with band energies (28 atoms, 18 k-points, bands at 7 k-points): 51 s on 32 vCPUs (Intel Xeon).", "r²SCAN+SOC single point with band energies (28 atoms, 12 k-points, with a search for the band edges over many further k-points): 48 s on 16 vCPUs (AMD EPYC).", "r²SCAN+SOC single point with independent-particle optics (28 atoms, 24 k-points, 192-point k-mesh for the optics, 270 empty bands): 55 min on 32 vCPUs (AMD EPYC).", "r²SCAN single point with independent-particle optics, 2 runs (28 atoms, 135 empty bands): 5.2 min (24 k-points, 192-point k-mesh for the optics) and 8.0 min (30 k-points) on 16 vCPUs (AMD EPYC).", "Together these used 34 vCPU-hours."]}}